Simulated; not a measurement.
{"formula": "Rb4LiPa3S8", "space_group": "R-3m", "property": "electric field gradients and quadrupole couplings", "method": {"name": "r²SCAN+rVV10", "program": "dft", "known_error": "In our tests on 74 crystals, none a known magnet or with a U, 83 quadrupole couplings lay typically 10% from the measured ones, but small ones can be far off, and in four salts with nearly degenerate d orbitals Fe's Mössbauer splittings were mostly 1.6 to 3 times too large."}, "notes": ["The gradients are for atoms at rest. Vzz is the tensor's principal value of largest size. A coupling is the size of eQVzz/h, for the isotope's tabulated quadrupole moment Q (Stone, IAEA, INDC(NDS)-0833, 2021). A site's number counts its element's sites in the structure's order.", "Spin–orbit coupling is left out, which can move the gradients at and beside Pa. In our tests it moved some heavy elements' by next to nothing, and Bi's in Bi₂Se₃ by over half.", "The gradients are those of the magnetic state, whose order, uneven filling of the orbitals or slight distortion can give a site a gradient or an asymmetry that the structure's symmetry forbids. Where it makes a site's atoms differ, the largest is given. An NQR line leaves out the hyperfine field of that order, which would split it.", "The remaining notes are on the crystal's structure and ground state.", "Few compounds of Pa have been made, so a missing competing phase is likelier than usual.", "A partly filled 5f shell has several states in r²SCAN, and a calculation can end in one that is up to 0.1 eV per atom above the lowest, with another gap and another ranking of the magnetic orders.", "r²SCAN puts the filled 5f levels of protactinium too high and the empty ones too low, which can close a gap, and then makes its magnetic order unreliable.", "r²SCAN+rVV10 can give a metal moments that are too large, or that the real one lacks, and can choose the wrong order."], "caution": "Some of these results are doubtful; see the notes after them.", "values": {"sites": {"Rb1": {"Vzz_1e21_V_per_m2": -7.6, "asymmetry": 0.0, "isotope": "87Rb", "quadrupole_coupling_size_MHz": 24.5, "highest_NQR_line_MHz": 12.3}, "Rb2": {"Vzz_1e21_V_per_m2": -6.64, "asymmetry": 0.17, "isotope": "87Rb", "quadrupole_coupling_size_MHz": 21.4, "highest_NQR_line_MHz": 10.8}, "Li": {"Vzz_1e21_V_per_m2": 0.02}, "Pa": {"Vzz_1e21_V_per_m2": null}, "S1": {"Vzz_1e21_V_per_m2": 0.38, "asymmetry": 0.0, "isotope": "33S", "quadrupole_coupling_size_MHz": 0.643, "highest_NQR_line_MHz": 0.321}, "S2": {"Vzz_1e21_V_per_m2": 0.39, "asymmetry": 0.69, "isotope": "33S", "quadrupole_coupling_size_MHz": 0.659, "highest_NQR_line_MHz": 0.355}}}, "structure": {"cell": {"a": 8.117, "c": 22.948}, "sites": [["Rb", "3a", 0, 0, 0], ["Rb", "9e", 0.5, 0, 0], ["Li", "3b", 0, 0, 0.5], ["Pa", "9d", 0.5, 0, 0.5], ["S", "6c", 0, 0, 0.2323], ["S", "18h", 0.1624, 0.8376, 0.1017]], "relaxed_in": "r²SCAN+rVV10", "starting_structure": "a calculated one from the Alexandria database"}, "ground_state": {"method": "r²SCAN+rVV10", "program": "dft", "energy_above_hull_meV_per_atom": 46, "magnetic_order": "ferromagnetic", "kind_of_order_is_decided_in_this_method": false}, "notes_on_the_results": {"notes": ["In 10²¹ V/m², Vzz comes out as +13.9 (asymmetry 0.10) at Pa. That isn't given as a value, since the f shell may be partly filled, and this calculation can't be relied on for which of its orbitals are filled.", "At Rb1, Rb2, S1 and S2, a coarser mesh of k-points may change the gradient by up to a quarter, or by 0.04 × 10²¹ V/m² where it is small.", "At Li the asymmetry comes out as 0.00, with Vzz along c, and 7Li's coupling and highest NQR line as 0.022 and 0.011 MHz. Only Vzz is given as a value, and it shows only that the gradient is near zero, since in a metal so small a one may be mostly the k-mesh's noise.", "The remaining notes are on the crystal's structure and ground state.", "The ground state's moments on protactinium are the spins alone, without the orbital moments that spin–orbit coupling brings. The real moments on protactinium, and their order, may be quite different, or they may vanish.", "The magnetic order is undecided, since the lowest states are too close to rank with confidence.", "Spin–orbit coupling takes the ground state's density of states at the Fermi level from 0.39 to 0.69 per eV per atom. So large a change may come from a sharp peak, and is then unreliable."]}, "run_times": {"this_property": ["r²SCAN+rVV10 single point with electric field gradients, 2 runs (16 atoms, spin-polarised): 84 s (6×6×6 k-mesh) and 1.7 min (448 k-points) on 16 vCPUs."]}}